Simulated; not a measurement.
{"formula": "YZrPt6", "space_group": "P4/mmm", "property": "Bader charges", "method": {"name": "r²SCAN, with Bader's analysis of the density", "program": "our DFT code", "known_error": "In our tests on over 100 crystals, our DFT code's and VASP's mean charges of an element differed by 0.01 e in the median, and by about 0.3 e at most, in perchlorates, where our DFT code's match a calculation with all the electrons."}, "notes": ["Sites are numbered by element in the order of the structure's list, and are given only where an element's atoms differ by 0.05 e or more.", "A Bader charge is not an oxidation state: in a salt it's usually smaller, and in an alloy it also counts how the atoms share the space.", "Our own script averages the atoms' charges, and gives any maximum of the density on a bond between two like atoms of a non-metal or metalloid to those atoms.", "Electrons between the atoms, as in an electride, count as an atom's unless the density has a maximum there.", "The values leave out spin–orbit coupling."], "structure": {"cell": {"a": 4.057, "c": 8.121}, "sites": [["Y", "1a", 0, 0, 0], ["Zr", "1b", 0, 0, 0.5], ["Pt", "1c", 0.5, 0.5, 0], ["Pt", "1d", 0.5, 0.5, 0.5], ["Pt", "4i", 0, 0.5, 0.2586]], "relaxed_in": "r²SCAN", "starting_structure": "a calculated one from the Alexandria database"}, "values": {"mean_charges_e": {"Y": 1.8, "Zr": 1.96, "Pt": -0.63}, "charges_of_unlike_sites_e": {"Pt1": -0.66, "Pt2": -0.59, "Pt3": -0.63}, "mean_basin_volumes_Å3": {"Y": 12.2, "Zr": 11.4, "Pt": 18.3}}, "ground_state": {"method": "r²SCAN", "program": "our DFT code", "energy_above_hull_meV_per_atom": 0, "magnetic_order": "none"}, "run_times": {"this_property": ["Our DFT code, r²SCAN single point with Bader charges (8 atoms, 648 k-points): 26 s on 4 vCPUs (AMD EPYC)."]}}